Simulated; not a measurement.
{"formula": "HfZrGe2O8", "space_group": "I-4m2", "property": "lattice thermal conductivity", "of": {"temperature_K": 300}, "method": {"name": "the phonons' Boltzmann equation with three-phonon, four-phonon and isotope scattering, and wave-like tunnelling between branches, on forces from r²SCAN", "program": "The DFT code, phono3py 4.13 and FourPhonon 1.3, with our own scripts for the force constants", "known_error": "In our test of r²SCAN near 300 K on 44 crystals that are bonded in three dimensions, it lay typically 13% above single crystals' measured values and 50% above polycrystals', and one in ten was off by a factor of 2."}, "notes": ["Hf and Zr are ordered here on sites with like surroundings, over which a real sample may mix them at random. The conductivity is the ordered model's. Scattering by disorder is left out, so the disordered alloy's may be several times lower, above all where it mixes unlike masses.", "The conductivity is a mean over directions, for the perfect lattice as it is at 0 K, whether or not that survives to this temperature.", "The force constants were fitted to the forces in 118 randomly displaced supercells, with Born charges found by perturbation theory with r²SCAN.", "The strongest bonds set the cubic forces' share, which says little of a loosely held atom.", "The carriers' medians are weighted by the heat that each mode carries, and that of the free path needn't be the product of the other two. These medians follow whichever modes still carry the heat, so more scattering can raise them.", "Branches are counted from the lowest at each wavevector.", "The phonons' mesh has 686 wavevectors, and a listed mode's share of the heat is that of all its equivalent wavevectors together. The modes nearest Γ also stand for the longer waves that the mesh misses, so their shares, and those of the lowest frequencies, depend on the mesh.", "Tunnelling between branches is in the conductivity, and is left out of the shares of the heat and of the medians.", "An element's sites are numbered in the order in which the structure lists them.", "Wavevectors q are in the reciprocal axes of the conventional cell.", "The values leave out spin–orbit coupling.", "The remaining notes are on the crystal's structure and ground state.", "The gap in r²SCAN is typically 20 to 30% too narrow, by our tests."], "values": {"conductivity_W_per_m_K": 11, "conductivity_by_axis_W_per_m_K": {"a": 11, "b": 11, "c": 12}, "isotopically_pure_conductivity_W_per_m_K": 12, "conductivity_in_100_nm_grains_W_per_m_K": 7.3, "conductivity_by_axis_within_one_100_nm_grain_W_per_m_K": {"a": 7.1, "b": 7.1, "c": 7.8}, "frequency_below_which_heat_is_carried_in_100_nm_grains_cm-1": {"50%": 100, "90%": 274}, "percent_of_heat_by_the_lowest_three_branches_in_100_nm_grains": 66, "lattice_thermal_diffusivity_mm2_per_s": 4.4, "isochoric_heat_capacity_MJ_per_m3_K": 2.58, "heat_carriers": {"median_free_path_nm": 44, "median_speed_km_per_s": 3.4, "median_lifetime_ps": 11, "percent_of_heat_capacity_that_carries_half_the_heat": 1.2}, "frequency_below_which_heat_is_carried_cm-1": {"50%": 78, "90%": 222}, "percent_of_heat_by_frequency_cm-1": {"0 to 50": 23, "50 to 100": 42, "100 to 150": 14, "150 to 200": 8, "200 to 250": 5, "250 to 300": 2, "300 to 350": 1, "over 350": 4}, "percent_of_heat_by_branch": {"1": 35, "2": 24, "3": 18, "4": 1, "5": 2, "6": 2, "7 to 36": 17}, "modes_that_carry_the_most_heat": [{"branch": 1, "at": "q = (1/7, 0, 0)", "equivalent_wavevectors": 4, "frequency_cm-1": 18, "speed_km_per_s": 2.5, "lifetime_ps": 290, "percent_of_heat": 5.1}, {"branch": 1, "at": "q = (1/7, 0, 1/7)", "equivalent_wavevectors": 8, "frequency_cm-1": 34, "speed_km_per_s": 3.4, "lifetime_ps": 61, "percent_of_heat": 3.4}, {"branch": 3, "at": "q = (1/7, 0, 1/7)", "equivalent_wavevectors": 8, "frequency_cm-1": 78, "speed_km_per_s": 7.0, "lifetime_ps": 13, "percent_of_heat": 3.3}, {"branch": 2, "at": "q = (1/7, 0, 0)", "equivalent_wavevectors": 4, "frequency_cm-1": 27, "speed_km_per_s": 3.8, "lifetime_ps": 80, "percent_of_heat": 3.2}, {"branch": 3, "at": "q = (1/7, 0, 0)", "equivalent_wavevectors": 4, "frequency_cm-1": 54, "speed_km_per_s": 7.3, "lifetime_ps": 20, "percent_of_heat": 3.0}, {"branch": 2, "at": "q = (1/7, 0, 1/7)", "equivalent_wavevectors": 8, "frequency_cm-1": 47, "speed_km_per_s": 4.4, "lifetime_ps": 25, "percent_of_heat": 2.4}, {"branch": 3, "at": "q = (1/7, 1/7, 1/7)", "equivalent_wavevectors": 8, "frequency_cm-1": 87, "speed_km_per_s": 6.4, "lifetime_ps": 12, "percent_of_heat": 2.1}, {"branch": 3, "at": "q = (0, 0, 1/7)", "equivalent_wavevectors": 2, "frequency_cm-1": 63, "speed_km_per_s": 8.0, "lifetime_ps": 22, "percent_of_heat": 2.1}], "heat_capacity_weighted_anharmonic_linewidth_percent_of_frequency": 1.4, "cubic_forces_at_classical_thermal_displacements_percent_of_harmonic": 13, "four_phonon_percent_of_heat_carrying_phonons_scattering": 4, "tunnelling_percent_of_conductivity": 4}, "structure": {"cell": {"a": 6.692, "c": 6.266}, "sites": [["Hf", "2a", 0, 0, 0], ["Zr", "2c", 0, 0.5, 0.25], ["Ge", "2b", 0, 0, 0.5], ["Ge", "2d", 0, 0.5, 0.75], ["O", "8i", 0.1867, 0, 0.6937], ["O", "8i", 0.3117, 0, 0.0579]], "relaxed_in": "r²SCAN", "starting_structure": "a calculated one from the Alexandria database"}, "ground_state": {"method": "r²SCAN", "program": "dft", "energy_above_hull_meV_per_atom": 21, "magnetic_order": "none"}, "notes_on_the_results": {"notes": ["The conductivity would be 4% higher without four-phonon scattering, and 1% higher in the relaxation-time approximation.", "Our own correction for the longest sound waves, which phono3py's mesh samples poorly, gives 13% of the conductivity.", "The grains' walls are taken to scatter every phonon. The conductivity in grains includes 0.41 W/(m K) of tunnelling, which was calculated again with the walls' scattering added to the modes' widths. The values by axis within one grain include tunnelling.", "Tunnelling isn't calculated again for the mean values without four-phonon scattering and with one isotope of each element, but is held at 0.41 W/(m K).", "By the fitted force constants, the lowest optical mode at Γ is 111 cm⁻¹, moving the atoms mostly perpendicular to c, with 100% of its kinetic energy on O (51% on O1 and 49% on O2); and the lowest mode of the waves that double the cell, at the zone-boundary point q = (0, 0, 1), is 78 cm⁻¹, moving the atoms mostly perpendicular to c, with 44% of its kinetic energy on Hf, 28% on Ge (15% on Ge2 and 13% on Ge1), 16% on Zr and 12% on O. A mode can be low because its atoms are heavy, so these shares needn't show which atom is held most loosely.", "A separate calculation of its harmonic spectrum, by frozen waves, found no imaginary mode at its own wavevectors."]}, "run_times": {"this_property": ["Drawing of randomly displaced supercells: 3 s on 4 vCPUs (AMD EPYC).", "r²SCAN single point, 72 runs: from 14 s (48 atoms, 4 k-points) to 29 s (60 atoms, 6 k-points) on 4 vCPUs (AMD EPYC), summing to 28 min.", "r²SCAN single point, 50 runs: from 9 s (60 atoms, 2×2×2 k-mesh) to 18 s (60 atoms, 12 k-points) on 16 vCPUs (AMD EPYC), summing to 10 min.", "r²SCAN DFPT permittivity and Born charges with their ground state (12 atoms, 4×4×4 k-mesh, further k-points of its own for the field's response): 23 s on 4 vCPUs (AMD EPYC).", "phono3py and FourPhonon, phonon Boltzmann transport with three-phonon scattering and randomly sampled four-phonon processes, after a fit of force constants to given forces (12 atoms, 686 three-phonon q-points): 3.0 min on 16 vCPUs (AMD EPYC).", "Together these used 5.4 vCPU-hours."]}}